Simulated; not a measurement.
{"formula": "CaP2", "space_group": "P2_1/c", "property": "relaxed structure and formation energy", "method": {"name": "r²SCAN", "program": "dft", "known_error": "On compounds other than oxides and halides in our tests, it missed measured formation enthalpies by 0.06 eV per atom and volumes by 1.6% on average. Its competing phases and elements may have used one too. Put on one zero, their energies agreed within 0.13 meV per atom in nine of ten, but about one magnetic run in fifty ended in another state."}, "notes": ["A learned potential took the relaxation's first steps, and DFT finished it. No distortion of lower symmetry was looked for, except any that an order of spins or orbitals brings, so the crystal may be unstable against one.", "The hull is built from a list of measured and predicted phases of these elements, in the same method. Most of those were relaxed by a learned potential and then loosely by DFT, which in a few left the potential's cell as it was.", "A label such as Ca1 counts that element's sites, in the structure's order.", "The formation energy is relative to fcc Ca and black P (measured enthalpies usually start from red P or else from white P, which lies higher)."], "values": {"formation_energy_eV_per_atom": -0.911, "energy_above_hull_meV_per_atom": 45, "cohesive_energy_eV_per_atom": 3.86, "band_gap_eV": 1.09, "gap_is_direct": false, "least_direct_gap_eV": 1.38, "density_g_per_cm3": 2.56, "volume_Å3_per_atom": 22.05, "magnetic_order": "none", "dimensions_of_bonding": 3, "is_polar": false, "nearest_neighbours_Å": {"P–P": 2.2, "Ca–P": 2.85}, "neighbours": {"Ca1": "6 P (2 at 2.85, 2 at 2.88 and 2 at 2.91 Å) [CaP₆ octahedron, angles 84 to 96°]", "Ca2": "9 P at 2.99 to 3.34 Å [2 more P at 3.66 to 3.71 Å]", "P1": "2 P at 2.20 Å (111° apart) and 4 Ca at 2.88 to 3.12 Å", "P2": "2 P at 2.20 and 2.22 Å (112° apart) and 4 Ca at 2.85 to 3.33 Å", "P3": "2 P at 2.20 and 2.22 Å (106° apart) and 4 Ca at 2.91 to 3.34 Å"}, "shortest_distances_of_other_pairs_Å": {"Ca–Ca": 3.76}, "lowest_mixture_of_other_formulas": [{"formula": "Ca5P8", "space_group": "C2/m", "share_of_atoms": 0.619, "formation_energy_eV_per_atom": -1.081, "structure_is_from": "the Materials Project"}, {"formula": "CaP3", "space_group": "P-1", "share_of_atoms": 0.381, "formation_energy_eV_per_atom": -0.753, "structure_is_from": "the Materials Project"}], "energy_above_that_mixture_meV_per_atom": 45}, "structure": {"cell": {"a": 5.895, "b": 11.537, "c": 7.35, "beta": 127.43}, "sites": [["Ca", "2a", 0, 0, 0], ["Ca", "4e", 0.3135, 0.1687, 0.6988], ["P", "4e", 0.1413, 0.6832, 0.3182], ["P", "4e", 0.2575, 0.6336, 0.9072], ["P", "4e", 0.4306, 0.5973, 0.2666]], "relaxed_in": "r²SCAN", "before_relaxation": {"source": "a guess, made by putting other elements into another crystal's structure, and relaxing or resizing it with learned potentials", "space_group": "P2_1/c", "cell": {"a": 5.942, "b": 11.556, "c": 7.307, "beta": 127.04}, "sites": [["Ca", "2a", 0, 0, 0], ["Ca", "4e", 0.3104, 0.1692, 0.7035], ["P", "4e", 0.1423, 0.6823, 0.3182], ["P", "4e", 0.2649, 0.6352, 0.9066], ["P", "4e", 0.4285, 0.5967, 0.2649]]}}, "notes_on_the_results": {"notes": ["Through its 6 P, Ca1 shares faces with 2 Ca, edges with 4 Ca, and corners with 4 Ca (Ca–P–Ca 105 to 157°). Through its 9 P, Ca2 shares faces with 3 Ca, edges with 5 Ca, and corners with 8 Ca.", "Learned potentials relaxed some other structures of this formula and put them higher, and DFT didn't calculate them, so one may still be lower. The nearest are in space groups P2_1/m and Cmcm, and are estimated to lie about 45 and 160 meV per atom higher.", "The relaxed crystal is itself among the listed phases, one built by analogy with a form of SrP₂.", "No moments survive from a start with parallel spins.", "The band gap is indirect, from the zone-boundary point k = (0.5, 0, 0) to Γ. The least direct gap lies at the zone-boundary point k = (0.5, 0, 0). Here k is in the reciprocal axes of the conventional cell.", "At its size, the gap in r²SCAN is typically 20 to 40% too narrow, by our tests, and can be under half the real one."]}, "run_times": {"relaxation_and_ground_state": ["The learned potential PET-MAD, first guess at the structure, which DFT may not use (18 atoms): 20 s on 4 vCPUs (AMD EPYC).", "r²SCAN single point (18 atoms, 20 k-points, spin-polarised): 19 s on 4 vCPUs (AMD EPYC).", "r²SCAN single point (18 atoms, 100 k-points): 13 s on 16 vCPUs (AMD EPYC).", "r²SCAN relaxation (18 atoms, 20 k-points, 8 steps): 12 s on 16 vCPUs (AMD EPYC).", "r²SCAN single point with band energies (18 atoms, 24 k-points, bands at 77 k-points): 13 s on 16 vCPUs (AMD EPYC).", "r²SCAN single point with band energies (18 atoms, 24 k-points, bands at 20 k-points): 17 s on 4 vCPUs (AMD EPYC).", "Together these used 14 vCPU-minutes."]}}